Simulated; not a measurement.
{"property": "migration barrier of a dopant or an impurity", "host": "SnO", "host_structure": "tetragonal", "guest": "Cl", "defect": "interstitial Cl", "charge": -1, "unpaired_electrons": 0, "choice_of_charge": "A rough first look in r²SCAN tried the charges +1 and −1. This one was taken as the usual ion. It needn't be the stable one at a given Fermi level.", "definition": "The highest point of the lowest path that was found on which the guest can travel without end in at least one direction, counted from the defect's lowest form (a form is a relaxed local minimum), at a fixed charge and spin. As for diffusion in equilibrium, the path needn't pass through that form, though a guest that starts there has to get out of it first. The guest may take a host atom's site while that atom stays beside it (within 3.3 Å for the lowest form, unless the path has a lower one, and about 4.7 Å on the way, or 0.3 Å more in the larger cell). It leaves out the energy to form the defect, and any trapping at others.", "method": "Plane-wave PAW DFT in our DFT code, on the host's r²SCAN lattice, with the supercell fixed and all atoms free. Forms were relaxed from many starts and joined by climbing-image elastic bands, in r²SCAN at 420 eV, in 64 sites with one mean-value k-point. The search then went on from its low forms and hops in 216 sites with one mean-value k-point. In all it took 87 relaxations and 83 bands in r²SCAN. r²SCAN's barrier is from single points on the deciding structures, at 520 eV with 2×2×2 k-points. HSE06's adds to each of those the change from r²SCAN to HSE06 in the 64-site cell, where both relaxed the forms and the bands. HSE06 had no search of its own. The barrier has no spin polarisation. Single points at 420 eV, with the searches' k-points, then tested the lowest form and the highest saddle against r²SCAN's triplet and, if that lay under 2.5 eV above, against a start with opposite spins. Warnings about magnetism can come from those. A charged cell has a uniform background, and no correction, which would nearly cancel in a barrier. There is no zero-point, thermal, spin–orbit or added dispersion term.", "known_errors": "Against measured barriers of interstitials, r²SCAN missed 13 in covalent semiconductors, mostly silicon, by 0.11 eV on average (at worst 0.75 too low); 5 of H, Li and He in TiO₂, SnO₂ and In₂O₃ by 0.42 eV on average (at worst 1.15 too low); and 10 loosely measured ones, most in nitrides, by 0.43 eV on average (at worst 1.15 too low). HSE06 did about as well. None was of a halogen or in HfO₂, ZrO₂ or Al₂O₃, and a measured barrier can include trapping or be along a harder direction. The search can miss a lower form or path. A second one, with other random starts and twice the effort, moved 3 of 97 barriers by over 0.1 eV. VASP, on the same structures, came within 0.02 eV of 18 r²SCAN barriers of closed-shell defects in hosts with a gap, on average, and 0.11 at worst.", "migration_barrier_eV": {"r2SCAN": 0.07, "HSE06": 0.09}, "r2SCAN_barrier_is_for_travel": "within the (0 0 1) plane", "directions": {"about": "These are r²SCAN's as relaxed, and those by extent count from form A. Directions and planes are in the conventional cell, and stand for their equivalents, which together may span more dimensions than one path does. All but the lowest had a lighter search, and so are upper bounds.", "r2SCAN_barriers_by_extent_of_travel_eV": {"within the (0 0 1) plane": 0.07, "in all three dimensions": 1.27}}, "path": {"about": "Structures and energies here are r²SCAN's as relaxed, before the final single points, and energies count from form A. A letter stands for all of a form's copies by symmetry, and a hop may be taken either way. Up to five of the lowest forms are listed, with those on the path. Other atoms than those named may lie well off their sites.", "forms": {"A": {"r2SCAN_energy_eV": 0.0, "is": "Cl between the sites. Nearest to the guest are 2 Sn at 2.58 to 2.64 Å, 2 O at 2.83 Å, 2 Sn at 2.96 to 2.97 Å and 2 O at 3.19 to 3.20 Å."}, "B": {"r2SCAN_energy_eV": 0.03, "is": "Cl between the sites. Nearest to the guest are 3 Sn at 2.59 to 2.77 Å, 4 O at 2.77 to 3.17 Å and 2 Sn at 3.11 to 3.15 Å."}, "C": {"r2SCAN_energy_eV": 0.04, "is": "Cl between the sites. Nearest to the guest are 1 Sn at 2.49 Å, 2 Sn at 2.78 Å and 2 O at 2.85 to 3.03 Å."}, "D": {"r2SCAN_energy_eV": 0.18, "is": "Cl between the sites. Nearest to the guest are 6 Sn at 2.77 to 2.95 Å and 4 O at 2.79 to 2.80 Å."}, "E": {"r2SCAN_energy_eV": 0.21, "is": "Cl between the sites, with a displaced Sn atom 2.5 Å from it. Nearest to the guest are 1 Sn at 2.51 Å, 1 O at 3.01 Å and 2 Sn at 3.03 to 3.07 Å."}}, "hops": [{"hop": 1, "between": ["A", "A"], "largest_moves": "Cl by 1.6 Å", "r2SCAN_energies_along_it_eV": [0.0, 0.06, 0.07, 0.06, 0.0], "is_the_highest": true}, {"hop": 2, "between": ["A", "A"], "largest_moves": "Cl by 0.9 Å, O by 0.8 Å, O by 0.8 Å and Sn by 0.8 Å", "r2SCAN_energies_along_it_eV": [0.0, 0.02, 0.03, 0.02, 0.0]}], "a_sequence_of_hops_that_repeats": [1, 2], "at_the_highest_saddle": "Nearest to the guest are 2 Sn at 2.56 Å and 4 O at 3.01 Å."}, "r2SCAN_as_relaxed_by_sites_in_the_supercell_eV": {"64": 0.06, "216": 0.07, "64, for the larger cell's form and saddle": 0.07}, "structures": {"about": "The cells are the host's r²SCAN ones. The atoms are those within 4.5 Å of the guest, in Å from it, as r²SCAN relaxed them. The saddle needn't lie beside the lowest form.", "space_group": "P4/nmm (129)", "conventional_cell_ang": [[3.808, 0.0, 0.0], [0.0, 3.808, 0.0], [0.0, 0.0, 4.94]], "supercell_ang": [[-11.423, 11.423, 0.0], [-11.423, -11.423, 0.0], [11.423, 0.0, 14.819]], "lowest_form": ["Cl 0.00 0.00 0.00", "Sn -0.83 0.84 -2.29", "Sn 1.67 -1.66 1.20", "O -0.34 -1.64 2.28", "O 1.64 0.35 2.28", "Sn -2.30 -1.54 1.06", "Sn 1.54 2.30 1.05", "O -2.27 0.35 2.21", "O -0.34 2.28 2.21", "Sn -2.24 2.25 0.99", "O -0.66 -1.26 -3.04", "Sn -0.34 0.35 3.32", "O 1.27 0.67 -3.04", "Sn -0.53 -3.19 -1.80", "Sn 3.20 0.54 -1.80"], "highest_saddle": ["Cl 0.00 0.00 0.00", "Sn -1.31 1.31 -1.77", "Sn 1.31 -1.31 1.77", "O 1.18 0.77 2.66", "O -1.18 -0.77 -2.66", "O 0.77 1.18 -2.66", "O -0.77 -1.18 2.66", "Sn 1.05 2.72 1.42", "Sn -1.05 -2.72 -1.42", "Sn 2.72 1.05 -1.42", "Sn -2.72 -1.05 1.42", "O 2.70 -0.80 -2.59", "O -2.70 0.80 2.59", "O -0.80 2.70 2.59", "O 0.80 -2.70 -2.60", "Sn -0.79 0.79 3.72", "Sn 0.79 -0.79 -3.72", "Sn -2.72 2.71 1.39", "Sn 2.71 -2.72 -1.39"]}, "warnings_in_any_run_including_those_set_aside": {"cutoff_below_recommended": "The cutoff of 420 eV is below the recommended 500 eV.", "barrier_in_doubt": "The path is highest at an end point, so it has no barrier, to the accuracy of force_tolerance.", "neb_end_point": "The first end point is at least 0.016 eV higher than another geometry on the same side of the energy maximum, so the barrier from this end point is underestimated.", "lost_moment": "An atom or the cell lost its initial magnetic moment."}, "run_times": ["a first look at one charge, with several r²SCAN relaxations side by side, in our DFT code (65 atoms): 187 s on 16 vCPUs (AMD EPYC).", "a stretch of the search, which is many r²SCAN relaxations and elastic bands, in our DFT code, 4 runs (65 to 217 atoms): 697 to 6,512 s each on 16 vCPUs (AMD EPYC).", "r²SCAN single point, in our DFT code, 2 runs (65 atoms): 16 to 18 s each on 16 vCPUs (AMD EPYC).", "r²SCAN single point, at the higher cutoff and on the finer mesh, in our DFT code, 6 runs (217 atoms): 345 to 448 s each on 16 vCPUs (AMD EPYC).", "relaxations in r²SCAN and then in HSE06, in our DFT code, 3 runs (65 atoms): 88 to 108 s each on 16 vCPUs (AMD EPYC).", "elastic bands in r²SCAN and then in HSE06, with their ends' relaxations, in our DFT code, 3 runs (65 atoms): 333 to 572 s each on 16 vCPUs (AMD EPYC).", "HSE06 single point, in our DFT code (65 atoms): 49 s on 16 vCPUs (AMD EPYC).", "r²SCAN single points that test a closed shell against spin-polarised states, in our DFT code (217 atoms): 716 s on 16 vCPUs (AMD EPYC).", "r²SCAN and HSE06 single points that test a closed shell against spin-polarised states, in our DFT code, 2 runs (65 atoms): 262 to 398 s each on 16 vCPUs (AMD EPYC)."]}